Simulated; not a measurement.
{"formula": "Co2Ni13", "space_group": "P-1", "property": "magnetic ground state among collinear orders", "method": {"name": "r²SCAN", "program": "dft", "known_error": "On metals of V to Ni other than oxides and halides in our tests, it told rightly whether a magnet has a net moment or is an antiferromagnet in 82 of 96, made strong magnets' net moments 14% too large on average, and gave moments to 13 of 22 that have no magnetic order. Its competing phases and elements may have used one too. Put on one zero, their energies agreed within 0.13 meV per atom in nine of ten, but about one magnetic run in fifty ended in another state."}, "notes": ["The moments are spins alone, and a site's is that within a sphere whose radius is about 0.4 of its atom's shortest bond.", "A label such as Ni1 counts that element's sites, in the structure's order.", "Moments that are too large can reverse the polarisation's sign, as they do in iron.", "r²SCAN puts the magnetic metals Cr, Fe and Co too low in energy beside many of their compounds, so one that has been made can seem unstable, most of all where that element is among its competing phases.", "In our tests r²SCAN made most magnetic metals' net moments too large, a few by over half. A weak moment can be several times too large, and even a large one may not be real."], "caution": "Some of these results are doubtful; see the notes after them.", "structure": {"cell": {"a": 4.259, "b": 6.026, "c": 6.505, "alpha": 107.63, "beta": 96.39, "gamma": 90.19}, "sites": [["Co", "2i", 0.0659, 0.1322, 0.4033], ["Ni", "1a", 0, 0, 0], ["Ni", "2i", 0.1319, 0.2675, 0.8012], ["Ni", "2i", 0.2007, 0.3989, 0.2011], ["Ni", "2i", 0.2653, 0.5342, 0.6003], ["Ni", "2i", 0.3343, 0.6672, 0.9991], ["Ni", "2i", 0.401, 0.7999, 0.3999], ["Ni", "2i", 0.4663, 0.9344, 0.7998]], "relaxed_in": "r²SCAN", "starting_structure": "a calculated one from the Alexandria database"}, "values": {"magnetic_order": "ferromagnetic", "kind_of_order_is_decided_in_this_method": true, "net_moment_μB_per_formula_unit": 13.1, "magnetisation_T": 0.97, "site_moments_μB": {"Co": 2.0, "Ni1": 0.77, "Ni2": 0.78, "Ni3": 0.8, "Ni4": 0.77, "Ni5": 0.81, "Ni6": 0.77, "Ni7": 0.8}, "spin_polarisation_at_fermi_level_percent": -72, "list_of_orders": [{"order": "parallel spins", "energy_meV_per_magnetic_atom": 0}, {"order": "spins opposed in none of the Co–Co pairs at 2.41 Å, all of the Ni4–Ni4 pairs at 2.45 Å, none of the Co–Ni6 pairs at 2.45 Å and none of the Ni5–Ni7 pairs at 2.45 Å", "energy_meV_per_magnetic_atom": 53}, {"order": "spins opposed in all of the Co–Co pairs at 2.41 Å, none of the Ni4–Ni4 pairs at 2.45 Å, half of the Co–Ni6 pairs at 2.45 Å and none of the Ni5–Ni7 pairs at 2.45 Å", "energy_meV_per_magnetic_atom": 54}]}, "ground_state": {"method": "r²SCAN", "program": "dft", "energy_above_hull_meV_per_atom": 8}, "notes_on_the_results": {"notes": ["By their coarse meshes of k-points, the list's energies can be several meV off.", "The polarisation is averaged over about 0.1 eV, and is negative since it favours the minority spin.", "This is the lowest state found from 48 collinear starts. The list's distances and energies, per Co or Ni atom, are from rougher runs with fewer k-points, on the structure relaxed from parallel spins. With the two compared states relaxed and with the full k-points, the best other state lies 51 meV per Co or Ni atom higher. The list leaves out further states, from +75 up."]}}